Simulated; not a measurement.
{"property": "core-level binding energies and their shifts (XPS)", "surface": "TiN(111), with a full layer of O in the places of the next N, and H on one O in three", "species": "InMe3 (trimethylindium), adsorbed whole. Its In is bonded to 1 O of the surface.", "structure_from": "r²SCAN+rVV10 in our DFT code relaxed it, after a search with a learned potential. It's the lowest structure found in which the adsorbate stays whole, and its reactions, which may lead lower, weren't searched for. In that functional it lies at -1.28 eV from the clean slab and the free adsorbate.", "series": ["Core levels after adsorption of the compounds MMe3 on TiN(111), with a full layer of O in the places of the next N, and H on one O in three, changing the central atom M", "Core levels after adsorption of InMe3 on the metals, nitrides and oxides that meet in selective deposition, changing the surface", "Core levels after adsorption of InMe3 on TiN(111), changing how the surface is ended"], "slab": "The slab was cut from the bulk crystal, with 7 atomic layers, of which 4 are Ti. The lowest 3 are held at the bulk's places. A held layer of O covers its back. Here its cell has 48 Ti, 36 N, 24 O, 13 H, In and 3 C in all, on 0.93 nm², which makes 1.08 of the added species per nm². The full, ordered layer is an idealised ending.", "definition": "A binding energy is the energy that takes one electron out of that atom's core shell, with the other electrons relaxed and the nuclei held, as in the main line of an X-ray photoelectron spectrum (XPS). It counts from the Fermi level. For a shift from a gas, the clean face's work function is added. A shift is this line less the other, so that a positive one is a higher binding energy. Its initial-state part is the change in the depth of the shell's Kohn–Sham level without a hole, and its final-state part is the rest, which is negative where the hole is better screened. Satellites, multiplets and vibrations are left out.", "method": "Plane-wave PAW DFT in VASP 6.6.1, in r²SCAN, RPBE and PBEsol, all on that one structure, with a cutoff of 450 eV, real-space projectors, Gaussian smearing of 0.15 eV, a shifted 3×3 mesh, and the Coulomb kernel cut off across the vacuum. The PAW files are Ti_sv, N_GW, O, H, In_d and C. Each energy is the difference of two self-consistent total energies, with and without the hole (ΔSCF). The hole is spherical and has no spin, and the rest of the core is frozen. The runs have no spin. The electron goes to the Fermi level. Our own classical correction, for a charge and its mirror image with the calculated dipole, takes out the repulsion of the hole's periodic images. Charges are Bader's, from critic2, and count the hole's own. They're only a rough guide to a shift, since a hole makes its atom's basin swell, and the border between two atoms of one element moves easily. So a species' gain of Bader electrons overstates what the hole draws from the slab, most of all where its atom is bonded to the surface. A bond here is a distance within about 0.4 Å of the sum of two covalent radii.", "scale": "The calculation gives only differences, so each functional is made to match one measured line of each element, which no shift depends on: In 3d5/2 at 443.9 eV from the Fermi level in indium (as given by the X-Ray Data Booklet); C 1s at 290.84 eV in CH4 gas (as given by Wang and Chong, 2025); O 1s at 539.9 eV in H2O gas (as given by Ozaki et al., 2016); N 1s at 405.52 eV in NH3 gas (as given by Jana and Herbert, 2023); Ti 2p3/2 at 453.8 eV from the Fermi level in titanium (as given by the X-Ray Data Booklet).", "known_errors": "Our lab check was on faces of metals, clean and with atoms or small molecules. r²SCAN missed 19 measured shifts of the substrate's own top atoms by 0.07 eV on average, or 20% of their mean size (RPBE by 0.06 eV and PBEsol by 0.06 eV), and by 0.1 at most, and had the right sign in 15 of the 15 of 0.2 eV or more. It missed 34 binding energies by 0.20 eV on average, or 0.05% (RPBE by 0.26 eV and PBEsol by 0.27 eV), and by 0.7 at most. In a change of those from one species or surface to another it missed by 0.29 eV, or 23% of the changes' mean size. That met our own marks. It had no case like this one, with such a species on this sort of substrate, so these values' errors may be larger. The scale of In and Ti is set in a metallic crystal, and carries over to other materials less well. On such scales r²SCAN's binding energies of gases were off from measurements by -0.1 to +0.1 eV for Sn, -1.2 to -0.3 eV for Ti, -1.1 to -0.3 eV for Cr, +0.3 to +0.4 eV for Fe and +0.2 to +0.9 eV for Co (at most 0.3%), and no other element was tested. A distance between such a line and another element's has that error too, and shifts between like compounds should be surer. On the molecules by which we chose the PAW files, r²SCAN's shifts differed on average from those of all-electron PySCF, whose whole core relaxes, by 0.04 eV for In (2%; 3 molecules; 0.08 eV in the final-state part alone), 0.05 eV for C (1%; 10 molecules; 0.03 eV in the final-state part alone), 0.03 eV for O (2%; 8 molecules; 0.05 eV in the final-state part alone), 0.04 eV for N (1%; 8 molecules; 0.02 eV in the final-state part alone) and 0.09 eV for Ti (3%; 3 molecules; 0.10 eV in the final-state part alone). In tests on Al, Cu or Ru, a line moved by 0.02 eV on average and 0.07 at most with the holes twice as far apart, at the same coverage (6 holes, in PBEsol); by 0.01 eV on average and 0.02 at most with a finer k-mesh (6 holes, in PBEsol); by 0.04 eV on average and 0.14 at most with a cutoff of 600 eV and exact projectors (6 holes, in r²SCAN). At the top of a tall species the holes' distance moved one by 0.11 eV. No thicker slab of a metal was tested. No shift of a surface species from a free molecule was checked against measurements, and such a one also has the error of the face's vacuum level. The lines are for this coverage, and include the field of the species in the other cells. In three PBEsol tests outside metals, a quarter of the coverage moved a line by 0.14 to 0.37 eV, or 14 to 27% of the species' change to the vacuum level. A line also depends on its structure: bonds 0.02 Å shorter moved one molecule's Hf 4f by 0.22 eV.", "substrate": {"about": "Its own lines are of a hole in a supercell of 128 atoms of the bulk crystal, at the slab's calculated lattice. The scales' crystals have lattices of their own, so even a pure metal's line can differ a little from the one that sets its scale.", "binding_energy_eV": {"Ti 2p3/2": {"r²SCAN": 454.73, "RPBE": 454.75, "PBEsol": 454.76}, "N 1s": {"r²SCAN": 397.22, "RPBE": 397.22, "PBEsol": 397.43}}, "clean_face's_work_function_eV": {"r²SCAN": 3.48, "RPBE": 3.35, "PBEsol": 3.56}, "work_function_with_the_species_in_r²SCAN_eV": 4.1}, "lines": [{"line": "In 3d5/2", "atom": "In1", "which_is": "In in InMe3, bonded to 3 C, and to O of the surface", "atoms_like_it_with_itself": 1, "bond_lengths_ang": {"C": [2.19, 2.19, 2.19], "surface O": [2.34]}, "height_over_the_clean_face's_outermost_heavy_atom_ang": 2.3, "doubt": "With a hole in every cell the work function is under 2 eV, so the species probably draws too many electrons. In one such test, putting the holes twice as far apart cut those by 30%, and the line by 0.11 eV.", "binding_energy_eV": {"r²SCAN": 444.41, "RPBE": 444.36, "PBEsol": 444.32}, "shifts": [{"from": "free InMe3's In bonded to 3 C", "eV": {"r²SCAN": -2.61, "RPBE": -2.68, "PBEsol": -2.62}, "initial-state_part_in_r²SCAN_eV": -1.0, "final-state_part_in_r²SCAN_eV": -1.61}], "in_r²SCAN": {"bader_charge_without_and_with_the_hole_e": [1.31, 1.64], "species'_gain_of_bader_electrons_with_the_hole": 0.35, "correction_for_the_hole's_images_already_included_eV": -0.21}}, {"line": "C 1s", "atom": "C2", "which_is": "C in InMe3, bonded to 3 H and In", "atoms_like_it_with_itself": 3, "bond_lengths_ang": {"H": [1.09, 1.09, 1.1], "In": [2.19]}, "height_over_the_clean_face's_outermost_heavy_atom_ang": 2.8, "doubt": "With a hole in every cell the work function is under 2 eV, so the species probably draws too many electrons. In one such test, putting the holes twice as far apart cut those by 30%, and the line by 0.11 eV.", "binding_energy_eV": {"r²SCAN": 284.05, "RPBE": 284.13, "PBEsol": 284.13}, "shifts": [{"from": "free InMe3's C bonded to 3 H and In", "eV": {"r²SCAN": -1.81, "RPBE": -1.85, "PBEsol": -1.78}, "initial-state_part_in_r²SCAN_eV": -0.51, "final-state_part_in_r²SCAN_eV": -1.3}], "in_r²SCAN": {"bader_charge_without_and_with_the_hole_e": [-0.43, -1.22], "species'_gain_of_bader_electrons_with_the_hole": 0.26, "correction_for_the_hole's_images_already_included_eV": -0.3}}, {"line": "O 1s", "atom": "O3", "which_is": "surface O bonded to 3 Ti, and to In of the species", "atoms_like_it_with_itself": 1, "bond_lengths_ang": {"Ti": [2.02, 2.03, 2.03], "species In": [2.34]}, "height_over_the_clean_face's_outermost_heavy_atom_ang": 0.0, "binding_energy_eV": {"r²SCAN": 530.51, "RPBE": 530.39, "PBEsol": 530.61}, "in_r²SCAN": {"bader_charge_without_and_with_the_hole_e": [-1.28, -0.84], "correction_for_the_hole's_images_already_included_eV": -0.02}}], "agreement_of_the_functionals": {"shifts_whose_sign_they_agree_on": 2, "shifts_whose_sign_they_disagree_on": 0, "their_mean_span": "0.07 eV, or 3% of the shifts' mean size"}, "clean_face's_top_atoms'_binding_energies_in_r²SCAN_eV": ["O bonded to H and 3 Ti, 0.0 Å deep: 532.67", "O bonded to 3 Ti, 0.1 Å deep: 530.14"], "structure": {"about": "In Å, with z along the outward normal. The atoms with lines are numbered, and the rest of the species and the slab's nearest atoms follow.", "cell_ang": [[10.347, 0.0, 0.0], [-5.174, 8.961, 0.0], [0.0, 0.0, 24.0]], "atoms": ["In1 0.00 0.00 0.00", "C2 -2.06 -0.57 0.50", "O3 0.00 0.00 -2.34", "C 0.53 2.07 0.50", "H -0.30 2.78 0.43", "H 1.40 2.44 -0.05", "H 0.81 2.06 1.55", "H -2.81 0.00 -0.05", "H -2.19 -0.32 1.55", "H -2.26 -1.65 0.43", "C 1.52 -1.50 0.50", "H 1.41 -2.43 -0.05", "H 2.56 -1.13 0.43", "H 1.37 -1.74 1.55", "H -2.56 -1.43 -1.35", "H 0.04 2.92 -1.35", "H 2.51 -1.50 -1.35", "Ti -1.70 0.07 -3.44", "Ti 0.79 -1.49 -3.45", "Ti 0.90 1.44 -3.45", "O -2.59 -1.49 -2.32", "O 0.00 2.99 -2.32", "O 2.59 -1.49 -2.32", "O 0.00 -2.98 -2.41", "O -2.58 1.50 -2.41", "O 2.58 1.49 -2.41", "N -0.87 -1.49 -4.61", "N -0.86 1.51 -4.61", "N 1.73 -0.01 -4.61", "O 2.58 -4.48 -2.41", "O 2.59 4.48 -2.41", "O -5.17 0.00 -2.41", "Ti 0.00 0.00 -5.85"]}, "run_times": ["the ground state of a slab in VASP, in PBEsol and then RPBE and then r²SCAN (125 atoms): 3,626 s on 16 vCPUs (AMD EPYC).", "a core hole of a slab in VASP, in PBEsol and then RPBE and then r²SCAN, 3 runs (125 atoms): 2,530 to 4,197 s each on 16 vCPUs (AMD EPYC, Intel Xeon)."]}